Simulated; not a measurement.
{"formula": "Ca3BiP", "space_group": "Pm-3m", "property": "refractive index and optical absorption", "method": {"name": "r²SCAN with spin–orbit coupling, by independent particles, with the shift that would give HSE06's gap without the coupling, and without excitons, local fields or phonons", "program": "dft", "known_error": "In our tests it missed 15 measured gaps of compounds of Tl, Pb or Bi by 0.4 eV on average, mostly too low, and eight refractive indices were 4% too high."}, "notes": ["Each transition is smeared by 0.1 eV, which limits how well an onset is placed.", "The remaining notes are on the crystal's structure and ground state.", "The ground state's two gaps alone don't show whether spin–orbit coupling has inverted the bands.", "Without spin–orbit coupling, the gap in r²SCAN+rVV10 of a compound of Pb, Bi or Po can be far wider than the real one, as it is in PbTe and Bi₂Te₃.", "With spin–orbit coupling a gap in r²SCAN+rVV10 is usually too narrow, unless the bands are inverted, so it needn't be nearer the real one than the gap without."], "caution": "Some of these results are doubtful; see the notes after them.", "structure": {"cell": {"a": 5.386}, "sites": [["Ca", "3c", 0, 0.5, 0.5], ["Bi", "1a", 0, 0, 0], ["P", "1b", 0.5, 0.5, 0.5]], "relaxed_in": "r²SCAN+rVV10", "starting_structure": "a calculated one from the Materials Project"}, "values": {"refractive_index_at_long_wavelengths": 3.76, "electronic_permittivity": 14.1, "refractive_index_at_589_nm": 3.65, "abbe_number": null, "onset_of_direct_absorption_at_1_per_μm_eV": 0.42, "onset_above_band_gap_eV": 0.19, "onset_of_direct_absorption_at_10_per_μm_eV": 1.21, "direct_absorption_at_589_nm_per_μm": 28, "efficiency_of_an_ideal_solar_cell_0.5_μm_thick_by_direct_absorption_percent": 2.2}, "ground_state": {"method": "r²SCAN+rVV10", "program": "dft", "energy_above_hull_meV_per_atom": 81, "magnetic_order": "none"}, "notes_on_the_results": {"notes": ["Every transition is moved down by 0.05 eV, which without the coupling would make the least direct gap 0.62 eV, as in HSE06. The coupling narrows r²SCAN's least direct gap by 0.39 eV, to 0.28 eV, which the shift makes 0.23 eV. It narrows r²SCAN's band gap by 0.39 eV, and the same change turns the 0.62 eV in HSE06 into 0.23 eV.", "Up to 7 eV, the mean ε₂, smoothed by 0.1 eV, has peaks of 13 at 2.9 eV and 4.2 at 5.7 eV.", "Light of 589 nm lies above the direct gap, so the index there is the real part of a complex one, which we haven't tested and which can change fast with the wavelength. The index doesn't rise from 656 nm to 486, where it is 3.65 and 3.44, so it has no Abbe number.", "Sunlight (AM1.5G) offers 69.0 mA/cm² above the band gap of 0.23 eV, of which a film 500 nm thick on a mirror, with no reflection at its front, absorbs 66.9. With only the radiative loss of a perfect absorber with that gap, a film's efficiency would be 2.2%.", "Without the coupling, by the same functional and shift, absorption would reach 1 per μm at 0.73 eV, which is 0.11 eV above its band gap of 0.62 eV; at 589 nm the absorption would be 28 per μm and the index 3.68; a film's efficiency would be 18.8%.", "The remaining notes are on the crystal's structure and ground state.", "The crystal lies 81 meV per atom above another structure of this formula, one from OQMD in space group Pnma."]}, "run_times": {"this_property": ["r²SCAN single point, 2 runs (5 atoms): 5 s (54 k-points) and 6 s (256 k-points) on 4 vCPUs (AMD EPYC).", "r²SCAN single point with band energies, 2 runs (5 atoms, 128 k-points): 6 s (bands at 2 k-points) and 11 s (bands at 48 k-points) on 4 vCPUs (AMD EPYC).", "HSE06 single point (5 atoms, 5×5×5 k-mesh): 9 s on 16 vCPUs (AMD EPYC).", "r²SCAN+SOC single point with band energies (5 atoms, 5×5×5 k-mesh, with a search for the band edges over many further k-points): 6 s on 16 vCPUs (AMD EPYC).", "r²SCAN+SOC ground state and band symmetries (5 atoms, 6×6×6 k-mesh): 13 s on 16 vCPUs (AMD EPYC).", "r²SCAN+SOC single point with independent-particle optics (5 atoms, 256 k-points, 32,000-point k-mesh for the optics, 86 empty bands): 10 min on 16 vCPUs (AMD EPYC).", "r²SCAN single point with independent-particle optics (5 atoms, 256 k-points, 32,000-point k-mesh for the optics, 43 empty bands): 59 s on 16 vCPUs (AMD EPYC).", "r²SCAN single point with independent-particle optics (5 atoms, 256 k-points, 43 empty bands, k·p interpolation between the k-points): 51 s on 4 vCPUs (AMD EPYC).", "Together these used 3.3 vCPU-hours."]}}